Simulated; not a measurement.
{"subject": "A step of wet etching: the Si–P bond of Si(OH)₃–PH₂, attacked in water by H₂O₂, as an oxidant, with 3 further water molecules", "context": "The cluster is a free molecule that stands for one site of phosphorus-doped silicon, with no lattice to hold it. The etchant is met in peroxide baths. Clusters and etchants are crossed systematically, so this needn't be a workable etch, and one step's rate isn't a film's etch rate.", "cluster_smiles": "O[Si:1](O)(O)[PH2:2]", "etchant_smiles": "[OH:3][OH:4]", "numbered_atoms": "1 is the centre, 2 leaves it, and 3 or an atom like it attacks, and parts from 4. Protons on N, O, S and halogens are free to move, so the names are of the starting forms.", "total_charge": 0, "method": {"search": "A learned potential (OrbMol-v2), with a correction for the solvent that we fitted to DFT, searched at random for the complexes, intermediates and saddles, with protons passing directly or by way of the other molecules. It kept only paths on which the named etchant breaks the named bond, though a water may bind the centre too, and which leave the cluster's other bonds whole. So an attack by another of the molecules, on another bond or on a capping group may be faster. Most of that search ran on a quicker network that we taught to copy the potential, which then refined the lowest. A further search sought only a 1,2-shift, in which the oxidant's O binds one end of the bond, and the other end moves on to it as the oxidant splits. All structures are closed shells, so no path by way of radicals, or of the solid's own electrons and holes, was searched.", "structures_and_vibrations": "B3LYP-D4 in PySCF, in a C-PCM continuum of water with SMD's radii (but at least 2 Å for metals), then converged the lowest candidates, followed each saddle downhill to both its ends by relaxations in short steps, and gave the vibrations, by differences of its forces. Its basis is def2-SVP on H to F, and def2-TZVP on heavier atoms without the main groups' f functions, with diffuse functions on N, chalcogens and halogens. Every structure, vibration and energy here is from DFT or beyond. ", "energies": "Final energies are single points by PySCF, in the def2-TZVPD basis with density fitting, in SMD's continuum of water at 25 °C, with SMD18's radii for Br and I and at least 2 Å for each metal. Elements past Kr have def2's scalar-relativistic core potentials, and there is no other relativity, no spin–orbit coupling and no counterpoise correction. The second continuum is C-PCM, with 1.2 times the van der Waals radii (1.32 Å for H, and at least 2.4 Å for metals) and no surface tensions. The values in a vacuum are on the same structures. There most ions with two or more negative charges don't bind their last electrons, which only the basis holds in. CCSD(T) is a composite estimate of its basis limit in a vacuum, with ωB97M-V's solvation energy added: Hartree–Fock in quadruple zeta, MP2's correlation extrapolated from triple and quadruple zeta (both by PySCF), and Psi4's DLPNO-CCSD(T) less its local MP2 in triple zeta, with its normal cut-offs, but for a tight one on pairs and looser ones on triples. The bases are jun-cc-pV(n+d)Z for H, B to F and Al to Cl, cc-pwCVnZ for the d block, and aug-cc-pwCVnZ less its highest diffuse shell for the heavier p block, with core potentials from Cu on. The d block's outer cores and the heavier p block's d shells are correlated, and other cores are frozen. On 14 small reactions of ours, the local approximation was 0.014 eV (0.6% of their mean size) from canonical CCSD(T) on average, and at most 0.04 eV (3%), and bound every complex a little too weakly.", "charges_and_bond_orders": "Charges, Wiberg's bond orders (both in intrinsic atomic orbitals) and frontier levels are ωB97M-V's in SMD. Atoms are numbered by their lines in that point's own structure, and angles are in degrees.", "free_energies": "A free energy adds to each method's energy the zero-point and thermal terms of a rigid rotor and harmonic oscillator, with Grimme's free-rotor entropy for soft modes, at 1 mol/L. Each state is the lowest arrangement that was found for it, with no symmetry number or entropy of conformers, so values are for one bond. Changes of conformer and of hydrogen bonds, the moves of protons away from an intermediate's centre or within the reactants' and products' complexes, and a metal's uptake of water are all taken to be fast.", "barriers_and_rates": "The barrier is the largest rise in free energy along the path, from the separate reactants, their complex, or any intermediate that is reached before that rise's top. B3LYP-D4, with estimated thermal terms, judges which minima off the path are so reached. But where such a minimum seemed deep enough to raise the barrier, and its way in lay within about 30 kJ/mol of that top, ωB97M-V at 25 °C settles it for all methods. Every method's barrier is along the path that is lowest by ωB97M-V, which needn't be its own lowest. Rates are Eyring's, with no tunnelling or recrossing. The continuum is that of pure water at 25 °C at every temperature, which is a rough stand-in for a hot or concentrated bath, and its own entropy is counted in the energy. Bringing molecules together costs a gas's entropy here, so a barrier from the separate reactants probably grows too fast with temperature, by roughly 15 kJ/mol in 100 K, and these rates give no reliable activation energy."}, "known_errors": "These calculations missed their check against measurements, in every method. On 31 measured rates of molecules in water, ωB97M-V's barriers are 13 kJ/mol (17%) off on average, which is over a hundredfold in rate. It orders 49 of 53 clearly different pairs of molecules' rates rightly, but its differences are about as far off as the measured ones are large. Against 19 etch rates of Si, Ge and their compounds, each taken as one site's barrier, it's 27 kJ/mol (30%) off, and orders only 16 of 21 clear pairs rightly, so it doesn't predict selectivities. Its 22 activation energies are 30 kJ/mol (51%) too low on average. No molecule tested an oxidation, fluoride's attack on Si, or any bond of Si or Ge but Si–O, and nothing tested HfO₂, ZrO₂, a low-k film or any III–V compound but AlN. In our oxidations by peroxides, ωB97M-V is on average 14 kJ/mol (about 12% of the barrier) above CCSD(T) at 100 highest saddles whose O–O is over 1.7 Å, by up to 49, but on average level with it at 292 shorter ones. So a barrier with a long O–O is probably too high, and its choice between two mechanisms with unlike O–O lengths is unreliable. The products' complex is the lowest oxidised form that was found, which may lie further steps beyond the last saddle. In our own tests, three new searches in place of the one, with an earlier and less thorough way of following them up, moved 102 barriers by 4 kJ/mol (6%) on average, 13 of them by over 10, and by at most 26. Converging and vibrating the structures again in a triple-zeta basis on every atom moved 21 smaller cases' barriers by 1.2 kJ/mol (1.4%) on average, and by at most 4. The forces leave out the grid's response. Adding it, on a finer grid, moved 34 structures' free energies by 0.3 kJ/mol on average (0.4% of a typical barrier), and by at most 3.", "separate_reactants": {"about": "The zero of every level is the cluster alone at 1 mol/L, and the etchant together with its waters at 1 mol/L, each in the continuum.", "cluster": {"centre": "Si2", "centre's_charge": 1.67, "centre's_neighbours": [{"atoms": "Si2–P5", "group": "PH₂, which leaves", "length_ang": 2.25, "bond_order": 0.91, "charge": -0.21}, {"atoms": "Si2–O1", "group": "OH", "length_ang": 1.644, "bond_order": 0.74, "charge": -0.92, "hydrogen_bonds_accepted": 0, "angle_from_the_leaving_atom": 110}, {"atoms": "Si2–O3", "group": "OH", "length_ang": 1.647, "bond_order": 0.73, "charge": -0.92, "hydrogen_bonds_accepted": 0, "angle_from_the_leaving_atom": 109}, {"atoms": "Si2–O4", "group": "OH", "length_ang": 1.64, "bond_order": 0.75, "charge": -0.91, "hydrogen_bonds_accepted": 0, "angle_from_the_leaving_atom": 117}], "highest_filled_eV": -9.519, "lowest_empty_eV": 0.674}, "etchant_with_its_waters": {"molecules": "H₂O₂ + 3 H₂O", "highest_filled_eV": -10.452}}, "mechanism": "oxidation in several steps", "lowest_path_found": [{"point": "the reactants' complex", "molecules": "SiH₅PO₃ + H₂O₂ + 3 H₂O", "free_energy_at_25_C_kJ_per_mol": {"ωB97M-V": 20.3, "PBE0-D3(BJ)": 15.2, "r²SCAN-D4": 14.8, "LC-ωPBE-D3(BJ)": 22.5, "CCSD(T)": 24.4, "ωB97M-V in C-PCM": 17.0}, "energy_without_thermal_terms_by_ωB97M-V_kJ_per_mol": -43.8, "centre": "Si2", "centre's_charge": 1.63, "centre's_neighbours": [{"atoms": "Si2–P5", "group": "PH₂, which leaves", "length_ang": 2.243, "bond_order": 0.94, "charge": -0.18}, {"atoms": "Si2–O1", "group": "OH", "length_ang": 1.636, "bond_order": 0.78, "charge": -0.93, "hydrogen_bonds_accepted": 0, "angle_from_the_leaving_atom": 106}, {"atoms": "Si2–O3", "group": "OH", "length_ang": 1.668, "bond_order": 0.68, "charge": -0.89, "hydrogen_bonds_accepted": 1, "angle_from_the_leaving_atom": 109}, {"atoms": "Si2–O4", "group": "OH", "length_ang": 1.635, "bond_order": 0.78, "charge": -0.93, "hydrogen_bonds_accepted": 0, "angle_from_the_leaving_atom": 113}]}, {"point": "saddle 1", "what": "Between the two ends of its descents, Si2–O7 forms and H17 moves from O7 to O10.", "unstable_mode_per_cm": "512i", "that_mode_mostly_changes": ["O7–H17", "O10–H17"], "free_energy_at_25_C_kJ_per_mol": {"ωB97M-V": 72.3, "PBE0-D3(BJ)": 69.3, "r²SCAN-D4": 57.5, "LC-ωPBE-D3(BJ)": 72.2, "CCSD(T)": 79.9, "ωB97M-V in C-PCM": 75.6}, "energy_without_thermal_terms_by_ωB97M-V_kJ_per_mol": 15.4, "note": "By ωB97M-V, with the thermal terms, it lies under a neighbouring minimum, and so is no barrier from that side.", "centre": "Si2", "centre's_charge": 1.6, "centre's_neighbours": [{"atoms": "Si2–P5", "group": "PH₂, which leaves", "length_ang": 2.282, "bond_order": 0.86, "charge": -0.23}, {"atoms": "Si2–O1", "group": "OH", "length_ang": 1.725, "bond_order": 0.62, "charge": -0.95, "hydrogen_bonds_accepted": 0, "angle_from_the_leaving_atom": 94}, {"atoms": "Si2–O3", "group": "OH", "length_ang": 1.67, "bond_order": 0.71, "charge": -0.91, "hydrogen_bonds_accepted": 0, "angle_from_the_leaving_atom": 124}, {"atoms": "Si2–O4", "group": "OH", "length_ang": 1.699, "bond_order": 0.65, "charge": -0.87, "hydrogen_bonds_accepted": 1, "angle_from_the_leaving_atom": 117}, {"atoms": "Si2–O7", "group": "O(O)", "length_ang": 1.96, "bond_order": 0.37, "charge": -0.45, "hydrogen_bonds_accepted": 1, "angle_from_the_leaving_atom": 86}], "other_changing_bonds": [{"atoms": "O7–H17", "length_ang": 1.238, "bond_order": 0.39}, {"atoms": "O10–H17", "length_ang": 1.182, "bond_order": 0.45}]}, {"point": "intermediate 1", "what": "an adduct", "molecules": "SiH₆PO₅⁻ + H₃O⁺ + 2 H₂O", "free_energy_at_25_C_kJ_per_mol": {"ωB97M-V": 85.7, "PBE0-D3(BJ)": 80.0, "r²SCAN-D4": 68.3, "LC-ωPBE-D3(BJ)": 86.6, "CCSD(T)": 92.1, "ωB97M-V in C-PCM": 93.1}, "energy_without_thermal_terms_by_ωB97M-V_kJ_per_mol": 16.2, "centre": "Si2", "centre's_charge": 1.63, "centre's_neighbours": [{"atoms": "Si2–P5", "group": "PH₂, which leaves", "length_ang": 2.302, "bond_order": 0.8, "charge": -0.24}, {"atoms": "Si2–O1", "group": "OH", "length_ang": 1.711, "bond_order": 0.62, "charge": -0.86, "hydrogen_bonds_accepted": 1, "angle_from_the_leaving_atom": 115}, {"atoms": "Si2–O3", "group": "OH", "length_ang": 1.681, "bond_order": 0.71, "charge": -0.92, "hydrogen_bonds_accepted": 0, "angle_from_the_leaving_atom": 127}, {"atoms": "Si2–O4", "group": "OH", "length_ang": 1.738, "bond_order": 0.58, "charge": -0.96, "hydrogen_bonds_accepted": 0, "angle_from_the_leaving_atom": 91}, {"atoms": "Si2–O6", "group": "O(O)", "length_ang": 1.83, "bond_order": 0.49, "charge": -0.55, "hydrogen_bonds_accepted": 1, "angle_from_the_leaving_atom": 84}]}, {"point": "saddle 2", "what": "Between the two ends of its descents, P5–O6 forms, Si2–P5 breaks, O6–O7 breaks, H13 moves from O4 to O7 and H22 moves from O10 to O4.", "unstable_mode_per_cm": "374i", "that_mode_mostly_changes": ["O6–O7", "P5–O6"], "free_energy_at_25_C_kJ_per_mol": {"ωB97M-V": 113.8, "PBE0-D3(BJ)": 94.5, "r²SCAN-D4": 59.0, "LC-ωPBE-D3(BJ)": 131.0, "CCSD(T)": 108.5, "ωB97M-V in C-PCM": 115.8}, "energy_without_thermal_terms_by_ωB97M-V_kJ_per_mol": 48.8, "centre": "Si2", "centre's_charge": 1.71, "centre's_neighbours": [{"atoms": "Si2–P5", "group": "PH₂, which leaves", "length_ang": 2.475, "bond_order": 0.58, "charge": -0.3}, {"atoms": "Si2–O1", "group": "OH", "length_ang": 1.673, "bond_order": 0.7, "charge": -0.92, "hydrogen_bonds_accepted": 0, "angle_from_the_leaving_atom": 93}, {"atoms": "Si2–O3", "group": "OH", "length_ang": 1.689, "bond_order": 0.66, "charge": -0.88, "hydrogen_bonds_accepted": 1, "angle_from_the_leaving_atom": 90}, {"atoms": "Si2–O4", "group": "OH", "length_ang": 1.728, "bond_order": 0.58, "charge": -0.85, "hydrogen_bonds_accepted": 1, "angle_from_the_leaving_atom": 172}, {"atoms": "Si2–O6", "group": "O(O)", "length_ang": 1.699, "bond_order": 0.66, "charge": -0.58, "hydrogen_bonds_accepted": 0, "angle_from_the_leaving_atom": 76}], "other_changing_bonds": [{"atoms": "O4–H22", "length_ang": 1.491, "bond_order": 0.21}, {"atoms": "P5–O6", "length_ang": 2.633, "bond_order": 0.15}, {"atoms": "O6–O7", "length_ang": 1.63, "bond_order": 0.82}, {"atoms": "O10–H22", "length_ang": 1.043, "bond_order": 0.62}]}, {"point": "the products' complex", "molecules": "SiH₄O₄ + H₃PO + 3 H₂O", "free_energy_at_25_C_kJ_per_mol": {"ωB97M-V": -410.0, "PBE0-D3(BJ)": -401.4, "r²SCAN-D4": -417.8, "LC-ωPBE-D3(BJ)": -414.8, "CCSD(T)": -421.7, "ωB97M-V in C-PCM": -414.2}, "energy_without_thermal_terms_by_ωB97M-V_kJ_per_mol": -471.9, "centre": "Si2", "centre's_charge": 1.93, "centre's_neighbours": [{"atoms": "Si2–P5", "group": "PH₃(O), which leaves", "length_ang": 4.109, "bond_order": 0, "charge": 1.26}, {"atoms": "Si2–O1", "group": "OH", "length_ang": 1.63, "bond_order": 0.77, "charge": -0.94, "hydrogen_bonds_accepted": 0}, {"atoms": "Si2–O3", "group": "OH", "length_ang": 1.638, "bond_order": 0.75, "charge": -0.92, "hydrogen_bonds_accepted": 0}, {"atoms": "Si2–O4", "group": "OH", "length_ang": 1.633, "bond_order": 0.77, "charge": -0.94, "hydrogen_bonds_accepted": 0}, {"atoms": "Si2–O8", "group": "OH", "length_ang": 1.646, "bond_order": 0.71, "charge": -0.91, "hydrogen_bonds_accepted": 1}]}], "barrier": {"at_25_C_kJ_per_mol": {"ωB97M-V": 113.8, "PBE0-D3(BJ)": 94.5, "r²SCAN-D4": 68.3, "LC-ωPBE-D3(BJ)": 131.0, "CCSD(T)": 108.5, "ωB97M-V in C-PCM": 115.8}, "range_over_the_methods_kJ_per_mol": 62.7, "that_range_as_percent_of_ωB97M-V's_barrier": 55, "by_ωB97M-V_it_runs": "from the separate reactants to saddle 2", "its_parts_by_ωB97M-V_kJ_per_mol": {"energy_in_a_vacuum": -14.9, "the_continuum": 63.7, "zero_point_energy": 7.1, "thermal_enthalpy": -5.4, "minus_T_times_entropy": 63.3}, "the_same_rise_by_the_structures'_B3LYP-D4_kJ_per_mol": 93.7}, "rates": [{"celsius": 25, "barrier_by_ωB97M-V_kJ_per_mol": 113.8, "log10_of_the_rate_per_second_with_1_mol_per_L_of_etchant": {"ωB97M-V": -7.1, "PBE0-D3(BJ)": -3.8, "r²SCAN-D4": 0.8, "LC-ωPBE-D3(BJ)": -10.2, "CCSD(T)": -6.2, "ωB97M-V in C-PCM": -7.5}, "log10_of_the_dilute_rate_constant_from_the_separate_reactants_by_ωB97M-V_L_per_mol_s": -7.1}, {"celsius": 80, "barrier_by_ωB97M-V_kJ_per_mol": 125.8, "log10_of_the_rate_per_second_with_1_mol_per_L_of_etchant": {"ωB97M-V": -5.7, "PBE0-D3(BJ)": -2.9, "r²SCAN-D4": 1.0, "LC-ωPBE-D3(BJ)": -8.3, "CCSD(T)": -5.0, "ωB97M-V in C-PCM": -6.0}}], "another_path": {"mechanism": "oxidation in several steps", "points": ["the reactants' complex", {"point": "saddle 3", "what": "Between the two ends of its descents, P5–O6 forms, O6–O7 breaks and H16 moves from O6 to O7.", "unstable_mode_per_cm": "542i", "that_mode_mostly_changes": ["O6–O7", "P5–O6"], "free_energy_at_25_C_kJ_per_mol": {"ωB97M-V": 120.5, "PBE0-D3(BJ)": 91.3, "r²SCAN-D4": 56.6, "LC-ωPBE-D3(BJ)": 139.3, "CCSD(T)": 104.2, "ωB97M-V in C-PCM": 113.7}, "energy_without_thermal_terms_by_ωB97M-V_kJ_per_mol": 71.8, "centre": "Si2", "centre's_charge": 1.69, "centre's_neighbours": [{"atoms": "Si2–P5", "group": "PH₂(O), which leaves", "length_ang": 2.263, "bond_order": 0.82, "charge": -0.03}, {"atoms": "Si2–O1", "group": "OH", "length_ang": 1.623, "bond_order": 0.78, "charge": -0.94, "hydrogen_bonds_accepted": 0, "angle_from_the_leaving_atom": 108}, {"atoms": "Si2–O3", "group": "OH", "length_ang": 1.625, "bond_order": 0.78, "charge": -0.94, "hydrogen_bonds_accepted": 0, "angle_from_the_leaving_atom": 108}, {"atoms": "Si2–O4", "group": "OH", "length_ang": 1.642, "bond_order": 0.74, "charge": -0.91, "hydrogen_bonds_accepted": 0, "angle_from_the_leaving_atom": 112}], "other_changing_bonds": [{"atoms": "P5–O6", "length_ang": 2.315, "bond_order": 0.31}, {"atoms": "O6–O7", "length_ang": 1.738, "bond_order": 0.7}], "other_imaginary_modes_counted_as_real_per_cm": ["20i"]}, {"point": "intermediate 2", "what": "an intermediate with the bond whole, after the oxidant has split", "molecules": "SiH₅PO₄ + 4 H₂O", "free_energy_at_25_C_kJ_per_mol": {"ωB97M-V": -308.1, "PBE0-D3(BJ)": -318.8, "r²SCAN-D4": -325.5, "LC-ωPBE-D3(BJ)": -320.5, "CCSD(T)": -317.2, "ωB97M-V in C-PCM": -314.6}, "energy_without_thermal_terms_by_ωB97M-V_kJ_per_mol": -376.0, "centre": "Si2", "centre's_charge": 1.68, "centre's_neighbours": [{"atoms": "Si2–P5", "group": "PH₂(O), which leaves", "length_ang": 2.288, "bond_order": 0.72, "charge": 0.93}, {"atoms": "Si2–O1", "group": "OH", "length_ang": 1.619, "bond_order": 0.79, "charge": -0.93, "hydrogen_bonds_accepted": 0, "angle_from_the_leaving_atom": 108}, {"atoms": "Si2–O3", "group": "OH", "length_ang": 1.618, "bond_order": 0.79, "charge": -0.94, "hydrogen_bonds_accepted": 0, "angle_from_the_leaving_atom": 108}, {"atoms": "Si2–O4", "group": "OH", "length_ang": 1.631, "bond_order": 0.76, "charge": -0.91, "hydrogen_bonds_accepted": 0, "angle_from_the_leaving_atom": 107}]}, {"point": "saddle 4", "what": "Between the two ends of its descents, Si2–O7 forms.", "unstable_mode_per_cm": "114i", "that_mode_mostly_changes": ["Si2–O7"], "free_energy_at_25_C_kJ_per_mol": {"ωB97M-V": -276.2, "PBE0-D3(BJ)": -275.9, "r²SCAN-D4": -286.2, "LC-ωPBE-D3(BJ)": -285.4, "CCSD(T)": -282.2, "ωB97M-V in C-PCM": -277.9}, "energy_without_thermal_terms_by_ωB97M-V_kJ_per_mol": -346.2, "centre": "Si2", "centre's_charge": 1.63, "centre's_neighbours": [{"atoms": "Si2–P5", "group": "PH₂(O), which leaves", "length_ang": 2.291, "bond_order": 0.73, "charge": 0.95}, {"atoms": "Si2–O1", "group": "OH", "length_ang": 1.64, "bond_order": 0.76, "charge": -0.9, "hydrogen_bonds_accepted": 0, "angle_from_the_leaving_atom": 117}, {"atoms": "Si2–O3", "group": "OH", "length_ang": 1.67, "bond_order": 0.69, "charge": -0.93, "hydrogen_bonds_accepted": 0, "angle_from_the_leaving_atom": 99}, {"atoms": "Si2–O4", "group": "OH", "length_ang": 1.647, "bond_order": 0.74, "charge": -0.91, "hydrogen_bonds_accepted": 0, "angle_from_the_leaving_atom": 113}, {"atoms": "Si2–O7", "group": "OH₂", "length_ang": 2.335, "bond_order": 0.19, "charge": -0.77, "hydrogen_bonds_accepted": 0, "angle_from_the_leaving_atom": 80}]}, {"point": "intermediate 3", "what": "an adduct, after the oxidant has split", "molecules": "SiH₇PO₅ + 3 H₂O", "free_energy_at_25_C_kJ_per_mol": {"ωB97M-V": -282.4, "PBE0-D3(BJ)": -285.9, "r²SCAN-D4": -296.4, "LC-ωPBE-D3(BJ)": -294.7, "CCSD(T)": -288.0, "ωB97M-V in C-PCM": -284.5}, "energy_without_thermal_terms_by_ωB97M-V_kJ_per_mol": -358.2, "centre": "Si2", "centre's_charge": 1.64, "centre's_neighbours": [{"atoms": "Si2–P5", "group": "PH₂(O), which leaves", "length_ang": 2.309, "bond_order": 0.69, "charge": 0.91}, {"atoms": "Si2–O1", "group": "OH", "length_ang": 1.663, "bond_order": 0.72, "charge": -0.91, "hydrogen_bonds_accepted": 0, "angle_from_the_leaving_atom": 119}, {"atoms": "Si2–O3", "group": "OH", "length_ang": 1.665, "bond_order": 0.72, "charge": -0.91, "hydrogen_bonds_accepted": 0, "angle_from_the_leaving_atom": 115}, {"atoms": "Si2–O4", "group": "OH", "length_ang": 1.727, "bond_order": 0.6, "charge": -0.94, "hydrogen_bonds_accepted": 0, "angle_from_the_leaving_atom": 88}, {"atoms": "Si2–O8", "group": "OH₂", "length_ang": 1.893, "bond_order": 0.39, "charge": -0.72, "hydrogen_bonds_accepted": 0, "angle_from_the_leaving_atom": 90}]}, {"point": "saddle 5", "what": "Between the two ends of its descents, Si2–P5 breaks and H19 moves from O6 to O8.", "unstable_mode_per_cm": "174i", "that_mode_mostly_changes": ["Si2–P5"], "free_energy_at_25_C_kJ_per_mol": {"ωB97M-V": -277.1, "PBE0-D3(BJ)": -275.9, "r²SCAN-D4": -286.9, "LC-ωPBE-D3(BJ)": -279.1, "CCSD(T)": -277.0, "ωB97M-V in C-PCM": -274.3}, "energy_without_thermal_terms_by_ωB97M-V_kJ_per_mol": -336.7, "centre": "Si2", "centre's_charge": 1.81, "centre's_neighbours": [{"atoms": "Si2–P5", "group": "PH₂(O), which leaves", "length_ang": 2.84, "bond_order": 0.32, "charge": 0.66}, {"atoms": "Si2–O1", "group": "OH", "length_ang": 1.627, "bond_order": 0.8, "charge": -0.94, "hydrogen_bonds_accepted": 0, "angle_from_the_leaving_atom": 76}, {"atoms": "Si2–O3", "group": "OH", "length_ang": 1.646, "bond_order": 0.74, "charge": -0.91, "hydrogen_bonds_accepted": 0, "angle_from_the_leaving_atom": 89}, {"atoms": "Si2–O4", "group": "OH", "length_ang": 1.656, "bond_order": 0.71, "charge": -0.88, "hydrogen_bonds_accepted": 1, "angle_from_the_leaving_atom": 88}, {"atoms": "Si2–O6", "group": "OH₂", "length_ang": 1.737, "bond_order": 0.53, "charge": -0.74, "hydrogen_bonds_accepted": 0, "angle_from_the_leaving_atom": 172}], "other_changing_bonds": [{"atoms": "O6–H19", "length_ang": 1.045, "bond_order": 0.61}, {"atoms": "O8–H19", "length_ang": 1.47, "bond_order": 0.22}]}, "the products' complex"], "barrier_at_25_C_kJ_per_mol": {"ωB97M-V": 120.5, "PBE0-D3(BJ)": 91.3, "r²SCAN-D4": 56.6, "LC-ωPBE-D3(BJ)": 139.3, "CCSD(T)": 104.2, "ωB97M-V in C-PCM": 113.7}}, "a_third_path": {"mechanism": "oxidation in several steps", "points": ["the reactants' complex", {"point": "saddle 6", "what": "Between the two ends of its descents, P5–O6 forms, O6–O7 breaks, H12 moves from O3 to O8 and H17 moves from O8 to O7.", "unstable_mode_per_cm": "556i", "that_mode_mostly_changes": ["O6–O7", "P5–O6"], "free_energy_at_25_C_kJ_per_mol": {"ωB97M-V": 124.1, "PBE0-D3(BJ)": 96.9, "r²SCAN-D4": 59.3, "LC-ωPBE-D3(BJ)": 145.4, "CCSD(T)": 108.8, "ωB97M-V in C-PCM": 117.4}, "energy_without_thermal_terms_by_ωB97M-V_kJ_per_mol": 62.9, "centre": "Si2", "centre's_charge": 1.68, "centre's_neighbours": [{"atoms": "Si2–P5", "group": "PH₂(O), which leaves", "length_ang": 2.258, "bond_order": 0.83, "charge": -0.01}, {"atoms": "Si2–O1", "group": "OH", "length_ang": 1.631, "bond_order": 0.77, "charge": -0.94, "hydrogen_bonds_accepted": 0, "angle_from_the_leaving_atom": 109}, {"atoms": "Si2–O3", "group": "OH", "length_ang": 1.631, "bond_order": 0.77, "charge": -0.94, "hydrogen_bonds_accepted": 0, "angle_from_the_leaving_atom": 107}, {"atoms": "Si2–O4", "group": "OH", "length_ang": 1.639, "bond_order": 0.75, "charge": -0.91, "hydrogen_bonds_accepted": 0, "angle_from_the_leaving_atom": 113}], "other_changing_bonds": [{"atoms": "P5–O6", "length_ang": 2.238, "bond_order": 0.33}, {"atoms": "O6–O7", "length_ang": 1.74, "bond_order": 0.69}]}, {"point": "intermediate 4", "what": "an intermediate with the bond whole, after the oxidant has split", "molecules": "SiH₅PO₄ + 4 H₂O", "free_energy_at_25_C_kJ_per_mol": {"ωB97M-V": -273.4, "PBE0-D3(BJ)": -283.2, "r²SCAN-D4": -293.4, "LC-ωPBE-D3(BJ)": -284.4, "CCSD(T)": -276.7, "ωB97M-V in C-PCM": -277.2}, "energy_without_thermal_terms_by_ωB97M-V_kJ_per_mol": -341.6, "centre": "Si2", "centre's_charge": 1.67, "centre's_neighbours": [{"atoms": "Si2–P5", "group": "PH₂(O), which leaves", "length_ang": 2.321, "bond_order": 0.65, "charge": 0.86}, {"atoms": "Si2–O1", "group": "O", "length_ang": 1.567, "bond_order": 1.04, "charge": -1.08, "hydrogen_bonds_accepted": 2, "angle_from_the_leaving_atom": 109}, {"atoms": "Si2–O3", "group": "OH", "length_ang": 1.636, "bond_order": 0.74, "charge": -0.94, "hydrogen_bonds_accepted": 0, "angle_from_the_leaving_atom": 102}, {"atoms": "Si2–O4", "group": "OH", "length_ang": 1.643, "bond_order": 0.72, "charge": -0.91, "hydrogen_bonds_accepted": 0, "angle_from_the_leaving_atom": 102}]}, {"point": "saddle 7", "what": "Between the two ends of its descents, H17 moves from O7 to O9 and H20 moves from O9 to O3.", "unstable_mode_per_cm": "396i", "that_mode_mostly_changes": ["O9–H17", "O7–H17"], "free_energy_at_25_C_kJ_per_mol": {"ωB97M-V": -266.1, "PBE0-D3(BJ)": -278.3, "r²SCAN-D4": -287.5, "LC-ωPBE-D3(BJ)": -280.2, "CCSD(T)": -270.8, "ωB97M-V in C-PCM": -271.8}, "energy_without_thermal_terms_by_ωB97M-V_kJ_per_mol": -319.1, "centre": "Si2", "centre's_charge": 1.68, "centre's_neighbours": [{"atoms": "Si2–P5", "group": "PH₂(O), which leaves", "length_ang": 2.318, "bond_order": 0.66, "charge": 0.86}, {"atoms": "Si2–O1", "group": "OH", "length_ang": 1.639, "bond_order": 0.72, "charge": -0.92, "hydrogen_bonds_accepted": 0, "angle_from_the_leaving_atom": 105}, {"atoms": "Si2–O3", "group": "O", "length_ang": 1.569, "bond_order": 1.02, "charge": -1.08, "hydrogen_bonds_accepted": 2, "angle_from_the_leaving_atom": 105}, {"atoms": "Si2–O4", "group": "OH", "length_ang": 1.643, "bond_order": 0.73, "charge": -0.92, "hydrogen_bonds_accepted": 0, "angle_from_the_leaving_atom": 105}], "other_changing_bonds": [{"atoms": "O7–H17", "length_ang": 1.139, "bond_order": 0.5}, {"atoms": "O9–H17", "length_ang": 1.294, "bond_order": 0.34}], "other_imaginary_modes_counted_as_real_per_cm": ["24i"]}, "intermediate 2", "saddle 4", "intermediate 3", "saddle 5", "the products' complex"], "barrier_at_25_C_kJ_per_mol": {"ωB97M-V": 124.1, "PBE0-D3(BJ)": 96.9, "r²SCAN-D4": 59.3, "LC-ωPBE-D3(BJ)": 145.4, "CCSD(T)": 108.8, "ωB97M-V in C-PCM": 117.4}}, "net_reaction": {"about": "That bond's reaction with the neutral reagent, between separate molecules in the continuum with no explicit water, each at 1 mol/L but for water, which is pure. The path's own products may differ from these, as by taking up water. Against eight measured equilibria, ωB97M-V's net reactions are 28 kJ/mol (109%) too favourable for the four in which HF replaces a borate's OH, and 6 (47%) off on average for the rest.", "smiles": "OO + O[Si](O)(O)P >> O + O[Si](O)(O)OP", "free_energy_at_25_C_kJ_per_mol": {"ωB97M-V": -405.9, "PBE0-D3(BJ)": -384.5, "r²SCAN-D4": -391.5, "LC-ωPBE-D3(BJ)": -397.1, "CCSD(T)": -412.0, "ωB97M-V in C-PCM": -409.7}, "energy_without_thermal_terms_by_ωB97M-V_kJ_per_mol": -422.5}, "other_saddles_or_held_points": {"about": "These are the structures' own B3LYP-D4 energies, with no thermal terms, above the reactants' complex. None is on the paths above.", "list": [{"between": ["intermediate 2", "an intermediate with the bond whole, after the oxidant has split"], "is_a_saddle": true, "energy_kJ_per_mol": -307.6, "changing_bonds_ang": ["O–H 1.44", "O–H 1.06", "O–H 1.19", "O–H 1.23"]}, {"between": ["the products' complex", "an adduct, after the oxidant has split"], "is_a_saddle": true, "energy_kJ_per_mol": -292.9, "changing_bonds_ang": ["Si–P 2.40", "O–H 1.49", "O–H 1.18", "O–H 1.24", "O–H 1.04"]}, {"between": ["an adduct, after the oxidant has split", "an adduct, after the oxidant has split"], "is_a_saddle": true, "energy_kJ_per_mol": -285.1, "changing_bonds_ang": ["O–H 1.19", "O–H 1.23"]}, {"between": ["the products' complex", "an adduct, after the oxidant has split"], "is_a_saddle": true, "energy_kJ_per_mol": -281.7, "changing_bonds_ang": ["Si–P 2.59"]}, {"between": ["intermediate 3", "an adduct, after the oxidant has split"], "is_a_saddle": true, "energy_kJ_per_mol": -274.0, "changing_bonds_ang": ["O–H 1.27", "O–H 1.48", "O–H 1.05", "O–H 1.15"]}, {"between": ["the products' complex", "an adduct"], "is_a_saddle": true, "energy_kJ_per_mol": 83.5, "changing_bonds_ang": ["Si–P 2.40", "P–O 2.65", "O–O 1.64"]}]}, "starts_in_the_search": 9522, "series": ["Si(OH)₃ bound to a dopant, in which what changes is the group that leaves", "Si(OH)₃–PH₂ with each etchant"], "structures_ang": {"the separate cluster": ["O 1.069 0.463 -1.525", "Si 0.269 0.329 -0.095", "O -0.552 1.698 0.315", "O 1.518 0.201 0.961", "P -1.183 -1.387 -0.182", "H 0.553 0.509 -2.344", "H -1.423 1.864 -0.079", "H 1.319 0.126 1.906", "H -0.172 -2.386 -0.179", "H -1.397 -1.416 1.223"], "the reactants' complex": ["O -1.209 1.726 -0.423", "Si -1.266 1.056 1.068", "O -1.642 -0.566 0.966", "O 0.172 1.091 1.845", "P -2.892 2.125 2.185", "O 2.758 -0.783 0.209", "O 2.304 0.583 0.242", "O 0.829 0.820 -1.979", "O 0.448 -2.195 0.270", "O 0.238 -1.764 -2.446", "H -0.495 1.436 -1.050", "H -2.441 -0.821 0.478", "H 0.987 0.864 1.326", "H -2.535 1.567 3.442", "H -2.142 3.319 2.362", "H 1.917 -1.307 0.312", "H 1.879 0.712 -0.654", "H 1.109 1.301 -2.773", "H 0.633 -0.114 -2.263", "H 0.430 -3.051 0.723", "H -0.332 -1.688 0.601", "H 0.325 -2.061 -1.509", "H 0.922 -2.251 -2.931"], "saddle 1": ["O -2.212 -2.006 1.050", "Si -1.144 -0.653 1.123", "O -1.429 -0.374 2.744", "O -1.984 0.328 0.018", "P 0.657 -1.806 0.324", "O -0.621 2.138 1.454", "O 0.069 0.882 1.225", "O 3.485 0.033 -1.213", "O -0.724 1.129 -2.305", "O 1.345 1.537 -0.720", "H -2.278 -2.453 0.194", "H -2.072 -0.991 3.124", "H -2.876 0.011 -0.189", "H 0.600 -2.805 1.329", "H 1.719 -1.082 0.922", "H -1.390 2.044 0.852", "H 0.772 1.168 0.246", "H 3.936 0.279 -2.036", "H 3.240 -0.899 -1.333", "H -0.647 0.370 -2.904", "H -1.251 0.800 -1.537", "H 2.133 0.952 -0.916", "H 0.671 1.397 -1.451"], "intermediate 1": ["O 1.597 0.410 -0.203", "Si 0.951 -1.011 0.499", "O 1.786 -1.701 1.784", "O 1.783 -1.982 -0.679", "P -1.091 -1.683 -0.327", "O -0.060 0.038 1.607", "O 0.739 0.935 2.448", "O -1.750 1.906 0.696", "O -0.102 2.032 -1.241", "O -1.287 0.461 -2.914", "H 2.283 0.216 -0.860", "H 0.627 1.430 -0.835", "H 1.792 -2.929 -0.482", "H -1.953 -1.623 0.795", "H -0.863 -3.081 -0.277", "H -1.212 1.178 1.114", "H 0.408 0.710 3.335", "H 1.527 -1.368 2.656", "H -1.724 2.646 1.322", "H -0.807 2.110 -0.490", "H -0.544 1.465 -1.970", "H -1.367 -0.324 -2.326", "H -0.731 0.166 -3.654"], "saddle 2": ["O 1.899 -1.651 1.633", "Si 1.124 -0.620 0.567", "O 0.778 -1.268 -0.955", "O -0.462 -1.035 1.116", "P 3.248 0.292 -0.317", "O 1.064 1.033 0.954", "O -0.231 1.513 1.819", "O -1.487 -1.269 -2.474", "O -2.118 2.105 -0.011", "O -2.489 -0.415 -0.268", "H 2.867 -1.645 1.619", "H 1.522 -1.292 -1.574", "H -0.670 -0.633 1.973", "H 3.746 1.080 0.752", "H 2.814 1.389 -1.105", "H 0.203 2.257 2.271", "H -1.378 2.007 0.649", "H -0.621 -1.356 -2.001", "H -1.749 -2.172 -2.709", "H -2.422 0.611 -0.260", "H -1.720 2.522 -0.790", "H -1.679 -0.714 0.316", "H -2.241 -0.737 -1.205"], "the products' complex": ["O 0.123 -0.828 -2.664", "Si 0.937 -0.365 -1.330", "O 2.522 -0.174 -1.697", "O 0.670 -1.484 -0.171", "P -2.143 0.079 1.354", "O 1.631 -0.851 2.267", "O -2.042 0.823 0.037", "O 0.500 1.135 -0.811", "O 1.609 1.824 1.660", "O -2.546 -0.574 -2.288", "H -0.870 -0.790 -2.615", "H 1.034 -1.304 0.738", "H -2.342 -1.304 1.212", "H -1.000 0.202 2.159", "H -3.206 0.515 2.163", "H 2.537 -1.167 2.407", "H 2.474 2.248 1.558", "H -0.448 1.182 -0.521", "H 1.713 0.128 2.148", "H 1.277 1.692 0.743", "H 3.044 -0.954 -1.933", "H -2.975 -0.006 -2.946", "H -2.499 -0.028 -1.468"], "saddle 3": ["O 1.483 -1.187 1.458", "Si 1.483 -1.631 -0.103", "O 2.014 -0.506 -1.149", "O 2.483 -2.932 -0.144", "P -0.637 -2.163 -0.687", "O -1.989 -0.393 -0.057", "O -2.960 0.942 0.485", "O -0.762 2.427 0.382", "O 0.546 1.574 -1.851", "O 0.864 1.263 2.235", "H 1.236 -0.252 1.724", "H 1.438 0.275 -1.406", "H 2.593 -3.406 -0.982", "H -0.446 -2.873 -1.900", "H -0.908 -3.254 0.169", "H -2.576 -0.590 -0.811", "H -3.130 0.610 1.383", "H -0.964 3.370 0.479", "H -1.635 1.943 0.458", "H 0.036 1.919 -1.074", "H -0.126 1.321 -2.502", "H 0.294 1.738 1.577", "H 1.664 1.805 2.315"], "intermediate 2": ["O 1.506 -0.239 1.760", "Si 1.641 -1.154 0.431", "O 2.070 -0.374 -0.920", "O 2.686 -2.348 0.808", "P -0.387 -2.140 0.042", "O -1.533 -1.187 -0.297", "O -2.273 0.884 1.308", "O 0.156 2.019 1.396", "O 0.800 1.882 -1.329", "O -1.497 0.707 -2.251", "H 1.031 0.640 1.697", "H 1.619 0.509 -1.131", "H 2.961 -2.988 0.133", "H -0.194 -3.113 -0.963", "H -0.685 -2.943 1.165", "H -2.039 0.111 0.735", "H -0.790 1.704 1.412", "H 0.218 2.747 2.033", "H -2.934 1.382 0.803", "H 0.573 2.113 -0.401", "H -0.045 1.541 -1.715", "H -1.510 -0.038 -1.600", "H -1.373 0.287 -3.115"], "saddle 4": ["O 2.004 2.133 0.082", "Si 0.505 1.884 0.700", "O 0.741 2.751 2.109", "O -0.820 2.551 -0.015", "P 0.072 -0.175 1.607", "O -1.092 -1.000 1.060", "O 0.337 0.609 -1.249", "O 1.733 -1.712 -1.395", "O -2.256 -0.343 -1.300", "O -0.231 -3.241 -0.244", "H 2.159 1.774 -0.804", "H 0.026 2.756 2.762", "H -1.207 3.308 0.452", "H 1.293 -0.882 1.551", "H -0.073 0.041 2.994", "H -0.627 -2.477 0.244", "H -0.597 0.347 -1.426", "H 0.869 -0.226 -1.334", "H 1.912 -2.000 -2.302", "H -2.919 0.354 -1.184", "H -1.976 -0.589 -0.384", "H -0.912 -3.515 -0.877", "H 1.058 -2.348 -1.047"], "intermediate 3": ["O -0.759 -0.838 2.304", "Si -0.213 0.587 1.642", "O 1.109 1.444 2.180", "O -1.457 1.521 2.391", "P -1.061 1.248 -0.402", "O -0.573 -1.533 -2.715", "O -0.318 0.967 -1.715", "O 1.054 -0.517 0.770", "O 0.203 -2.679 -0.392", "O 2.329 0.678 -1.221", "H -1.538 -0.725 2.869", "H 0.896 2.210 2.733", "H -1.408 2.484 2.304", "H -2.378 0.735 -0.442", "H -1.325 2.629 -0.259", "H 0.074 -1.647 -3.428", "H -0.471 -0.593 -2.414", "H 0.702 -1.375 0.354", "H 1.655 -0.089 0.089", "H -0.583 -3.049 0.039", "H -0.111 -2.342 -1.273", "H 1.425 0.843 -1.592", "H 2.746 0.042 -1.823"], "saddle 5": ["O -1.680 -0.195 -1.170", "Si -0.304 0.260 -0.432", "O 1.106 0.371 -1.275", "O -0.349 1.076 1.008", "P -1.185 2.634 -1.718", "O 0.018 -1.289 0.284", "O -0.899 -3.493 -0.624", "O 1.998 -1.692 1.778", "O -2.455 1.973 -2.368", "O 1.476 0.599 3.082", "H -2.143 0.527 -1.711", "H -0.753 -3.584 -1.580", "H -0.468 2.036 0.943", "H -0.460 3.306 -2.750", "H -1.601 3.831 -1.057", "H 2.160 1.285 3.050", "H 0.825 0.853 2.390", "H 1.964 -0.866 2.332", "H 0.862 -1.478 0.871", "H 2.840 -1.654 1.296", "H -0.367 -2.156 -0.106", "H -1.862 -3.555 -0.513", "H 1.277 1.210 -1.727"], "saddle 6": ["O 1.835 -1.036 1.199", "Si 1.771 -1.085 -0.430", "O 1.838 0.386 -1.131", "O 3.087 -1.960 -0.863", "P -0.178 -2.036 -1.059", "O -1.572 -0.285 -1.011", "O -2.312 1.289 -1.052", "O 0.054 2.204 -0.261", "O -2.052 -0.506 1.640", "O 0.232 0.932 2.137", "H 1.286 -0.339 1.645", "H 1.185 1.089 -0.863", "H 3.186 -2.228 -1.789", "H -0.016 -2.089 -2.460", "H 0.042 -3.409 -0.761", "H -1.790 -0.406 -0.040", "H -0.857 1.969 -0.605", "H 0.186 3.148 -0.436", "H -2.430 1.326 -2.016", "H -1.294 0.037 1.963", "H -2.846 -0.019 1.911", "H 0.191 1.554 1.367", "H 0.453 1.466 2.915"], "intermediate 4": ["O 1.111 -0.492 -1.103", "Si 0.026 -1.537 -0.670", "O -1.555 -1.133 -0.783", "O 0.222 -3.031 -1.324", "P 0.272 -1.965 1.598", "O -0.298 -0.863 2.570", "O 2.209 1.211 0.622", "O -0.197 1.488 1.794", "O 0.224 1.790 -2.202", "O -1.801 1.546 -0.440", "H 0.588 0.919 -1.874", "H -1.782 -0.177 -0.647", "H -0.505 -3.671 -1.267", "H 1.616 -2.226 1.929", "H -0.375 -3.156 1.964", "H -0.269 0.157 2.233", "H 2.552 1.958 0.109", "H -0.832 1.590 1.043", "H 0.706 1.526 1.375", "H -0.007 1.639 -3.130", "H 1.859 0.563 -0.055", "H -1.160 1.790 -1.160", "H -2.600 2.075 -0.582"], "saddle 7": ["O 1.590 2.306 -1.193", "Si 0.081 2.067 -0.599", "O 0.025 1.394 0.817", "O -0.741 3.467 -0.853", "P -0.878 0.530 -2.045", "O 1.487 -2.173 -0.013", "O -2.088 -0.235 -1.405", "O 2.114 -0.063 1.585", "O -1.877 -0.422 1.009", "O -0.788 -2.851 1.304", "H 1.729 2.944 -1.910", "H 1.330 0.512 1.348", "H -1.618 3.576 -0.453", "H 0.089 -0.391 -2.494", "H -1.335 1.109 -3.241", "H 2.217 -2.810 -0.033", "H -2.037 -0.366 -0.274", "H 1.798 -1.433 0.571", "H 1.992 -0.290 2.518", "H -1.134 0.251 1.104", "H -1.477 -1.318 1.199", "H 0.080 -2.701 0.846", "H -0.557 -3.102 2.212"]}, "run_times": ["search by a learned potential (OrbMol-v2) plus a model of solvation, 4 runs (11 to 23 atoms): 63 to 1,386 s each on 16 vCPUs (AMD EPYC, Intel Xeon).", "convergence of saddles, with the descents to their ends, by B3LYP-D4 in C-PCM water, in PySCF, 15 runs (23 atoms): 242 to 788 s each on 8 vCPUs (AMD EPYC, Intel Xeon).", "relaxation of the lowest candidates by B3LYP-D4 in C-PCM water, in PySCF, 6 runs (23 atoms): 237 to 415 s each on 8 vCPUs (AMD EPYC, Intel Xeon).", "search by a learned potential (OrbMol-v2) plus a model of solvation (23 atoms): 412 s on 32 vCPUs (AMD EPYC).", "vibrations by B3LYP-D4 in C-PCM water, in PySCF, 13 runs (23 atoms): 464 to 947 s each on 16 vCPUs (AMD EPYC, Intel Xeon).", "def2-TZVPD single points in PySCF, in four functionals in SMD water, and in ωB97M-V also in C-PCM and a vacuum, 23 runs (3 to 23 atoms): 18 to 1,055 s each on 4 vCPUs (AMD EPYC, Intel Xeon).", "search by a learned potential (OrbMol-v2) plus a model of solvation, 3 runs (3 to 10 atoms): 10 to 146 s each on 4 vCPUs (AMD EPYC).", "relaxation of the lowest candidates by B3LYP-D4 in C-PCM water, in PySCF, 5 runs (3 to 13 atoms): 17 to 130 s each on 4 vCPUs (AMD EPYC, Intel Xeon).", "vibrations by B3LYP-D4 in C-PCM water, in PySCF, 5 runs (3 to 13 atoms): 7 to 184 s each on 4 vCPUs (AMD EPYC, Intel Xeon)."]}